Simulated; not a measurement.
{"formula": "Na2Ti6O13", "space_group": "C2/m", "property": "the band gap as a Kohn–Sham gap plus an explicit derivative discontinuity", "method": {"name": "the GLLB-SC potential, starting from the crystal as relaxed in r²SCAN", "program": "GPAW 26.7.0", "run_in": "GLLB-SC", "in_general": "Kuisma and colleagues' potential (2010) models exact exchange, and jumps when an electron is added. It runs self-consistently on the ground state's structure, in any antiferromagnetic order, without spin–orbit coupling. Against measured gaps (Tran and Blaha's list, 2017), at measured cells, ours err by 0.35 eV without bias for 29 common s–p semiconductors. They average 0.8 eV too high for 19 wide-gap insulators, and 0.9 too low for four copper(I) compounds. GPAW gives the levels and the discontinuity, and our own scripts find the band edges. Any check in JDFTx uses pseudopotentials from an atomic solver of our own, since it can't read GPAW's files."}, "values": {"band_gap_in_GLLB-SC_in_eV": 5.33, "excess_of_the_least_direct_gap_over_the_band_gap_in_GLLB-SC_in_eV": 0}, "structure": {"cell": {"a": 15.103, "b": 3.727, "c": 9.204, "beta": 98.97}, "sites": [["Na", "4i", 0.4618, 0, 0.2667], ["Ti", "4i", 0.1148, 0, 0.0956], ["Ti", "4i", 0.1655, 0, 0.4356], ["Ti", "4i", 0.227, 0, 0.7696], ["O", "2a", 0, 0, 0], ["O", "4i", 0.0699, 0, 0.2917], ["O", "4i", 0.1262, 0, 0.6141], ["O", "4i", 0.1625, 0, 0.9127], ["O", "4i", 0.2407, 0, 0.2464], ["O", "4i", 0.2974, 0, 0.571], ["O", "4i", 0.3557, 0, 0.8819]], "relaxed_in": "r²SCAN", "starting_structure": "a measured one from the Crystallography Open Database"}, "notes_on_the_results": {"notes": ["Band gap in GLLB-SC, by GPAW, on the structure that r²SCAN gave: 5.33 eV, direct, at a point near k = (1, 0.36, 0). Here k is in the reciprocal axes of the conventional cell.", "The Kohn–Sham levels lie 4.24 eV apart, and the derivative discontinuity raises the empty ones by 1.09 eV.", "Band gap in r²SCAN itself, by our DFT code in the ground state: 3.46 eV, direct, at a point near k = (1, 0.34, 0)."]}, "run_times": {"this_calculation": ["GPAW, GLLB-SC ground state and band-edge search (21 atoms, 48 k-points): 38 min on 16 vCPUs (AMD EPYC)."]}}